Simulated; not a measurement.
{"material": "amorphous SiO₂/largely crystalline HfO₂ with an oxide layer of 75% Nb and 25% Sn", "family": "dipole layers between amorphous silica and largely crystalline hafnia", "design": {"dopant": "Nb", "codopant": "Sn", "share": 25}, "added_cations_1e14_per_cm2": {"Nb": 5.44, "Sn": 1.81}, "method": "Learned potentials made this structure. NEP89 quenched the two films, and PET-MAD relaxed them, and then, with every mass set to 25 u, melted the middle of the stack at 5000 K, held it at 3200 K for 4.5 ps, cooled it to 1400 K in 9 ps and then to 100 K, and relaxed it. r²SCAN at 500 eV (PAW, Γ point, dipole correction) then relaxed it for up to 12 steps, towards 0.12 eV/Å. Atoms tagged 0 stayed where the potentials put them, and those tagged 2 moved as one body. The undoped stacks' and crystalline oxides' values were calculated beforehand in the DFT code, with the same PAW files. A threshold shift is the vacuum step of a blank, which is the same stack with a layer of HfO₂, less this stack's.", "check_against_measurements": "This method missed its check: for six elements, differences between mean shifts were 0.32 V off, where 0.25 was allowed and predicting no change gives 0.44. That supports a large change's direction, and not its size. The other quantities are unchecked. No measured shift was compared for Nb. No measured shift was compared for Sn.", "limits": "There is no silicon channel, gate metal or fixed charge, and the layer was put at the interface by hand. The potentials have no explicit long-range electrostatics. PET-MAD's energies favour large dipoles more than r²SCAN's do, so it probably exaggerates differences between layers. The slab's free faces can set its gap. The melt's height is fixed by an assumed volume for each oxide, which the added thickness mostly repeats.", "note": "This is one small glass. Its step scatters from glass to glass by 0.6 to 1.2 V, depending on the layer, so only the mean of many is a prediction. A state's shares are as the DFT code divides it among the atoms, and another division would give other shares.", "zero_of_the_shifts": "The blank only adds HfO₂ to HfO₂, which should shift nothing, yet its vacuum step lies 0.26 ± 0.05 V from that of the stack with no layer, for an unknown cause. So the zero of these shifts is unsure by about that much, and those from the blank were mostly more negative than the measured ones. This layer's mean shift is negative from the blank and positive from the stack with no layer, so the calculation doesn't show which way it moves a threshold.", "threshold_shift_of_all_cells_V": {"mean": -0.261, "standard_error": 0.077, "cells": 123, "mean_from_the_stack_with_no_layer": 0.012}, "r2SCAN": {"vacuum_step_hafnia_less_silica_eV": -1.552, "slab_gap_eV": 3.514, "highest_filled_state_shares": {"Si": 0.0, "O": 0.95, "Hf": 0.04, "Nb": 0.0, "Sn": 0.0}, "lowest_empty_state_shares": {"Si": 0.0, "O": 0.32, "Hf": 0.02, "Nb": 0.65, "Sn": 0.0}, "threshold_shift_V": 0.286, "largest_force_left_eV_per_angstrom": 0.097, "dopants": {"Nb": {"effective_coordination_number": 5.08, "oxygen_bond_angstrom": 1.937, "share_of_its_oxygens_on_Si": 0.27, "share_of_its_oxygens_on_Hf": 0.54}, "Sn": {"effective_coordination_number": 4.27, "oxygen_bond_angstrom": 1.973, "share_of_its_oxygens_on_Si": 1.0, "share_of_its_oxygens_on_Hf": 0.0}}, "Si_O_Si_bridges": 39, "oxygens_on_one_Si": 18, "O_O_bonds": 0}, "structure_from_the_learned_potentials": {"cell_angstrom": [10.5, 10.5, 30.0], "elements": "Si O Si O O O O O O Si O O Si O O O Si O O O Si O O O Si O O O O O Si O Si Si Si Si Si Si O O O O O Si Si O O O Si O O Si O Si Si O O Si O Si O O O O Si O O O O O Si O O O O Hf O O O O Hf O O Hf O Hf Hf O O O O O Hf O Hf O Hf O Hf Hf Hf O Hf O Hf O Hf O Hf O O Hf O O Hf O Hf O O O O O O Hf Hf Hf Hf O O O O Hf O O O O O O O O O Hf O O O Nb Nb O O O O Sn O O O Nb Nb O O O O Sn Nb O O Nb O O O O O", "tags": "110101100111101110000000111110101111000111001001001010011001101110010001122221121222121211112112111212122211222112112211121112211222222211112212111111111111111111111111111", "positions_angstrom": [[5.065, 3.936, 14.225], [9.077, 3.233, 10.589], [9.562, 9.841, 6.64], [5.966, 3.93, 18.778], [8.583, 8.67, 6.032], [3.783, 3.284, 11.384], [1.819, 0.913, 15.273], [3.155, 3.699, 8.195], [9.185, 4.072, 5.935], [2.673, 6.658, 10.811], [2.354, 1.311, 12.132], [10.483, 0.102, 11.986], [7.765, 8.616, 9.738], [2.905, 9.26, 7.927], [3.364, 7.947, 10.138], [5.729, 1.502, 11.015], [3.17, 9.394, 9.498], [1.441, 1.63, 7.63], [7.373, 2.01, 6.114], [2.531, 6.176, 7.645], [7.741, 3.559, 6.566], [5.068, 5.57, 7.924], [2.299, 7.861, 5.704], [6.284, 1.317, 8.386], [0.516, 0.615, 16.28], [1.574, 2.722, 9.927], [9.351, 8.357, 9.86], [5.831, 3.216, 13.001], [7.232, 10.116, 9.986], [8.574, 0.166, 7.657], [5.615, 6.921, 14.376], [7.752, 3.458, 8.222], [5.922, 0.525, 9.756], [7.892, 4.032, 9.746], [5.412, 3.024, 11.439], [9.816, 3.487, 12.034], [7.122, 0.737, 7.129], [2.515, 6.272, 6.027], [0.587, 4.054, 7.65], [9.468, 5.082, 12.365], [1.679, 4.339, 15.957], [3.433, 5.456, 10.046], [2.121, 0.061, 5.726], [1.067, 1.28, 6.062], [7.742, 8.233, 12.592], [4.037, 5.784, 5.55], [10.129, 0.573, 5.727], [1.943, 10.06, 10.315], [3.575, 5.255, 8.479], [0.416, 9.106, 7.151], [8.406, 5.57, 9.688], [7.108, 8.424, 6.73], [5.836, 3.893, 15.667], [5.492, 5.781, 6.364], [1.964, 9.177, 6.601], [4.564, 10.184, 9.641], [9.277, 7.606, 12.526], [1.657, 3.068, 8.367], [7.347, 8.009, 8.29], [2.233, 2.748, 11.408], [7.135, 7.91, 11.112], [6.373, 9.893, 6.571], [3.034, 6.616, 12.353], [1.09, 6.48, 10.54], [1.582, 10.408, 11.862], [0.985, 2.749, 5.352], [1.237, 5.369, 5.479], [6.424, 3.917, 10.506], [6.233, 7.219, 6.098], [6.572, 4.59, 6.038], [0.334, 4.105, 6.05], [7.027, 7.198, 13.625], [9.379, 8.969, 19.13], [2.357, 8.161, 22.827], [0.594, 3.227, 24.642], [4.106, 7.047, 23.114], [5.852, 5.64, 22.628], [0.559, 1.48, 20.959], [4.234, 1.525, 20.95], [7.61, 0.42, 24.579], [5.925, 0.11, 20.546], [4.102, 3.231, 24.64], [0.601, 0.418, 24.585], [4.1, 1.796, 23.116], [5.772, 6.569, 18.868], [0.606, 7.044, 23.12], [9.424, 5.297, 20.55], [7.598, 3.23, 24.638], [7.74, 5.094, 17.253], [4.188, 9.485, 20.879], [0.799, 9.52, 20.471], [1.746, 4.39, 18.667], [9.349, 4.38, 24.215], [5.891, 6.678, 15.96], [5.806, 5.344, 20.502], [2.345, 0.384, 22.63], [9.471, 0.047, 20.522], [2.488, 6.895, 18.881], [7.674, 2.732, 19.401], [2.348, 4.379, 24.215], [2.469, 0.192, 20.524], [5.85, 2.911, 22.82], [0.901, 8.494, 18.658], [4.099, 5.671, 24.582], [0.596, 1.793, 23.113], [4.113, 8.479, 24.642], [2.697, 7.74, 13.894], [0.568, 6.696, 20.868], [5.851, 4.381, 24.209], [7.606, 8.48, 24.64], [5.857, 8.164, 22.819], [4.209, 8.075, 19.422], [0.616, 4.131, 20.84], [9.349, 5.64, 22.634], [2.177, 5.424, 20.448], [4.622, 8.134, 14.137], [9.359, 9.632, 24.211], [9.36, 8.161, 22.827], [3.738, 2.378, 17.14], [9.147, 2.478, 13.11], [7.598, 1.532, 21.013], [0.611, 8.476, 24.648], [9.704, 0.492, 15.328], [4.237, 2.64, 19.169], [0.533, 2.713, 19.213], [7.602, 1.796, 23.109], [5.859, 9.629, 24.21], [7.45, 6.852, 20.948], [2.754, 9.405, 18.849], [5.854, 0.387, 22.628], [7.597, 5.672, 24.587], [7.606, 7.047, 23.115], [4.103, 0.42, 24.584], [2.347, 2.908, 22.83], [9.355, 0.386, 22.624], [2.343, 5.635, 22.632], [7.666, 9.508, 20.758], [0.713, 2.035, 17.12], [4.115, 6.755, 20.97], [3.632, 3.184, 14.441], [0.6, 5.668, 24.592], [2.358, 9.629, 24.216], [7.549, 4.247, 20.777], [9.348, 2.914, 22.822], [2.67, 7.13, 15.934], [7.669, 8.048, 19.33], [5.888, 5.172, 17.09], [5.946, 9.093, 19.052], [3.957, 5.149, 17.367], [2.041, 9.314, 12.956], [4.006, 4.254, 20.409], [9.686, 6.615, 10.744], [9.466, 5.121, 15.488], [9.269, 7.604, 15.288], [9.275, 1.38, 19.038], [2.196, 5.773, 17.082], [2.494, 2.605, 15.869], [8.92, 6.484, 19.003], [1.04, 6.478, 14.005], [0.391, 6.79, 17.436], [7.784, 7.903, 17.385], [9.274, 0.545, 13.433], [9.791, 6.255, 14.084], [9.346, 3.872, 19.03], [2.403, 1.728, 19.237], [8.999, 6.521, 16.941], [7.812, 9.77, 13.088], [0.963, 3.489, 12.165], [4.957, 5.514, 13.87], [5.945, 1.462, 19.016], [0.659, 9.801, 17.193]]}, "structure_after_r2SCAN": {"cell_angstrom": [10.5, 10.5, 30.0], "elements": "Si O Si O O O O O O Si O O Si O O O Si O O O Si O O O Si O O O O O Si O Si Si Si Si Si Si O O O O O Si Si O O O Si O O Si O Si Si O O Si O Si O O O O Si O O O O O Si O O O O Hf O O O O Hf O O Hf O Hf Hf O O O O O Hf O Hf O Hf O Hf Hf Hf O Hf O Hf O Hf O Hf O O Hf O O Hf O Hf O O O O O O Hf Hf Hf Hf O O O O Hf O O O O O O O O O Hf O O O Nb Nb O O O O Sn O O O Nb Nb O O O O Sn Nb O O Nb O O O O O", "tags": "110101100111101110000000111110101111000111001001001010011001101110010001122221121222121211112112111212122211222112112211121112211222222211112212111111111111111111111111111", "positions_angstrom": [[5.091, 3.977, 14.219], [9.058, 3.241, 10.605], [9.562, 9.841, 6.64], [5.994, 3.927, 18.787], [8.583, 8.67, 6.032], [3.787, 3.293, 11.376], [1.869, 0.91, 15.289], [3.155, 3.699, 8.195], [9.185, 4.072, 5.935], [2.676, 6.682, 10.805], [2.362, 1.311, 12.116], [10.476, 0.14, 12.002], [7.746, 8.614, 9.745], [2.905, 9.26, 7.927], [3.386, 7.973, 10.155], [5.761, 1.538, 11.016], [3.152, 9.412, 9.501], [1.441, 1.63, 7.63], [7.373, 2.01, 6.114], [2.531, 6.176, 7.645], [7.741, 3.559, 6.566], [5.068, 5.57, 7.924], [2.299, 7.861, 5.704], [6.284, 1.317, 8.386], [0.563, 0.62, 16.292], [1.568, 2.732, 9.927], [9.335, 8.369, 9.874], [5.855, 3.274, 12.984], [7.188, 10.102, 9.986], [8.574, 0.166, 7.657], [5.62, 6.961, 14.389], [7.752, 3.458, 8.222], [5.903, 0.546, 9.76], [7.894, 4.051, 9.739], [5.421, 3.059, 11.427], [9.818, 3.51, 12.034], [7.122, 0.737, 7.129], [2.515, 6.272, 6.027], [0.587, 4.054, 7.65], [9.482, 5.107, 12.368], [1.709, 4.332, 15.992], [3.428, 5.475, 10.044], [2.121, 0.061, 5.726], [1.067, 1.28, 6.062], [7.748, 8.264, 12.602], [4.037, 5.784, 5.55], [10.129, 0.573, 5.727], [1.903, 10.043, 10.316], [3.575, 5.255, 8.479], [0.416, 9.106, 7.151], [8.438, 5.58, 9.682], [7.108, 8.424, 6.73], [5.875, 3.938, 15.654], [5.492, 5.781, 6.364], [1.964, 9.177, 6.601], [4.515, 10.255, 9.657], [9.284, 7.638, 12.538], [1.657, 3.068, 8.367], [7.347, 8.009, 8.29], [2.236, 2.754, 11.402], [7.135, 7.911, 11.13], [6.373, 9.893, 6.571], [3.013, 6.628, 12.357], [1.09, 6.524, 10.521], [1.572, 10.416, 11.861], [0.985, 2.749, 5.352], [1.237, 5.369, 5.479], [6.42, 3.958, 10.484], [6.233, 7.219, 6.098], [6.572, 4.59, 6.038], [0.334, 4.105, 6.05], [7.035, 7.243, 13.644], [9.413, 8.984, 19.139], [2.397, 8.124, 22.848], [0.634, 3.191, 24.663], [4.146, 7.01, 23.134], [5.891, 5.604, 22.649], [0.598, 1.464, 20.975], [4.274, 1.511, 20.964], [7.65, 0.384, 24.6], [5.962, 0.101, 20.564], [4.142, 3.195, 24.661], [0.64, 0.382, 24.605], [4.14, 1.759, 23.136], [5.807, 6.565, 18.887], [0.646, 7.008, 23.141], [9.471, 5.278, 20.571], [7.638, 3.193, 24.659], [7.762, 5.104, 17.312], [4.22, 9.472, 20.908], [0.835, 9.515, 20.477], [1.786, 4.397, 18.691], [9.388, 4.343, 24.236], [5.908, 6.705, 15.97], [5.845, 5.333, 20.515], [2.384, 0.347, 22.651], [9.5, 0.049, 20.536], [2.524, 6.894, 18.902], [7.712, 2.733, 19.41], [2.388, 4.342, 24.236], [2.505, 0.184, 20.543], [5.89, 2.875, 22.841], [0.944, 8.497, 18.678], [4.138, 5.634, 24.602], [0.636, 1.757, 23.134], [4.152, 8.442, 24.663], [2.694, 7.75, 13.894], [0.605, 6.682, 20.885], [5.891, 4.344, 24.23], [7.645, 8.443, 24.66], [5.896, 8.127, 22.839], [4.249, 8.074, 19.448], [0.669, 4.114, 20.865], [9.389, 5.603, 22.655], [2.221, 5.412, 20.468], [4.614, 8.164, 14.144], [9.399, 9.595, 24.232], [9.399, 8.125, 22.847], [3.773, 2.387, 17.15], [9.162, 2.512, 13.136], [7.646, 1.514, 21.02], [0.65, 8.44, 24.668], [9.748, 0.511, 15.334], [4.277, 2.638, 19.18], [0.579, 2.706, 19.223], [7.641, 1.759, 23.13], [5.899, 9.592, 24.231], [7.474, 6.836, 20.964], [2.793, 9.405, 18.868], [5.893, 0.35, 22.649], [7.637, 5.636, 24.608], [7.646, 7.01, 23.135], [4.142, 0.384, 24.604], [2.387, 2.871, 22.851], [9.394, 0.35, 22.644], [2.382, 5.599, 22.653], [7.706, 9.49, 20.792], [0.76, 2.036, 17.13], [4.162, 6.742, 20.987], [3.664, 3.217, 14.438], [0.64, 5.632, 24.613], [2.397, 9.593, 24.236], [7.586, 4.229, 20.788], [9.388, 2.877, 22.842], [2.694, 7.123, 15.937], [7.717, 8.045, 19.365], [5.918, 5.195, 17.102], [5.985, 9.09, 19.089], [3.994, 5.145, 17.39], [2.014, 9.319, 12.962], [4.04, 4.244, 20.421], [9.687, 6.635, 10.758], [9.45, 5.14, 15.501], [9.26, 7.622, 15.313], [9.317, 1.377, 19.048], [2.23, 5.775, 17.103], [2.547, 2.61, 15.864], [8.974, 6.489, 19.035], [1.038, 6.485, 14.039], [0.419, 6.783, 17.449], [7.807, 7.897, 17.42], [9.275, 0.581, 13.449], [9.785, 6.279, 14.1], [9.393, 3.872, 19.054], [2.444, 1.726, 19.26], [9.031, 6.525, 16.963], [7.816, 9.806, 13.094], [0.964, 3.492, 12.161], [4.96, 5.558, 13.873], [5.979, 1.459, 19.039], [0.698, 9.798, 17.198]]}, "run_times": ["melt and quench of 2 cells with the learned potential PET-MAD, 64 runs (171 atoms): 3,361 to 6,929 s each on 4 vCPUs (AMD EPYC, Intel Xeon).", "r²SCAN relaxation, 128 runs (171 atoms): 155 to 892 s each on 16 vCPUs (AMD EPYC, Intel Xeon).", "HSE06 single point, 4 runs (171 atoms): 633 to 824 s each on 16 vCPUs (AMD EPYC, Intel Xeon)."]}